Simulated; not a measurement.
{"formula": "C7H4BrNO3", "space_group": "P2_1/c", "property": "orbital make-up of the electronic states", "method": {"name": "r²SCAN+rVV10, with Löwdin's projections of the states", "program": "our DFT code", "known_error": "In our tests on 61 crystals, our DFT code and VASP agreed within 0.05 eV on a centre and 1 point on a share nine times in ten, but another choice of orbitals often changes a share by 10 to 60% of itself, and typically moves a centre by 0.1 eV, or by 0.3 for an early metal's d and 0.7 for a metal's p."}, "notes": ["Our DFT code projects the states on free atoms' orbitals, made orthogonal by Löwdin's method, and our own script averages over energy, so counts and shares are approximate.", "A shell's centre is the mean energy of the middle 80% of its filled states, over all its element's atoms, and its marks are the means around their 10% and 90% points. Its count includes its share of the bonds, so a formally empty shell has one too.", "What a shell has below the lowest energy that is counted, as in the 2s bands of N, O and F, is left out, so its count can be short.", "Energies are from the valence-band top, and states are counted down to −12 eV. A shell may have gaps between its marks, so its centre is a mean and needn't be a level. Weight in a distant band can pull a mark far out, and the centre too.", "The shares of the highest filled and the lowest empty state are means over any states that are degenerate with them. Those within 0.3 eV can differ, since a flatter band nearby can outweigh that state.", "The rest of the states lies in shells that aren't named, such as most elements' outer s, or in no orbital, as between the atoms.", "These states are calculated without spin–orbit coupling, which would split Br 4p.", "The remaining notes are on the crystal's structure and ground state.", "In a crystal of molecules, the gap in r²SCAN+rVV10 was typically 35 to 45% narrower than by G₀W₀ in our tests."], "structure": {"cell": {"a": 7.877, "b": 6.18, "c": 14.827, "beta": 91.62}, "sites": [["C", "4e", 0.1179, 0.2549, 0.4231], ["C", "4e", 0.1369, 0.2256, 0.3314], ["C", "4e", 0.1519, 0.1437, 0.5827], ["C", "4e", 0.1848, 0.1069, 0.4861], ["C", "4e", 0.2271, 0.0483, 0.3013], ["C", "4e", 0.2776, 0.571, 0.9562], ["C", "4e", 0.2994, 0.5946, 0.8636], ["H", "4e", 0.0482, 0.1071, 0.9476], ["H", "4e", 0.0817, 0.1611, 0.7832], ["H", "4e", 0.2101, 0.0276, 0.6305], ["H", "4e", 0.2448, 0.0209, 0.2301], ["O", "4e", 0.0655, 0.2073, 0.1089], ["O", "4e", 0.3469, 0.6425, 0.2572], ["O", "4e", 0.4665, 0.1817, 0.134], ["N", "4e", 0.3998, 0.7295, 0.3266], ["Br", "4e", 0.3523, 0.7145, 0.5388]], "relaxed_in": "r²SCAN+rVV10", "starting_structure": "a measured one from the Crystallography Open Database"}, "values": {"filled_shells": {"C 2p": {"electrons_per_atom": 2.6, "centre_eV": -4.67, "lower_mark_eV": -9.2, "upper_mark_eV": -0.9}, "H 1s": {"electrons_per_atom": 0.7, "centre_eV": -5.53, "lower_mark_eV": -9.7, "upper_mark_eV": -2.0}, "O 2p": {"electrons_per_atom": 4.4, "centre_eV": -3.4, "lower_mark_eV": -8.0, "upper_mark_eV": -0.5}, "N 2p": {"electrons_per_atom": 1.8, "centre_eV": -7.73, "lower_mark_eV": -8.6, "upper_mark_eV": -6.2}, "Br 4p": {"electrons_per_atom": 4.9, "centre_eV": -1.97, "lower_mark_eV": -5.4, "upper_mark_eV": -0.2}}, "shares_within_0.3_eV_of_the_valence_band_top_percent": {"O 2p": 44, "C 2p": 25, "Br 4p": 22, "H 1s": 6, "the rest": 2}, "shares_within_0.3_eV_of_the_conduction_band_bottom_percent": {"O 2p": 44, "N 2p": 28, "C 2p": 24, "Br 4p": 1, "the rest": 3}, "shares_of_the_highest_filled_state_percent": {"O 2p": 55, "Br 4p": 21, "C 2p": 13, "H 1s": 7, "the rest": 3}, "shares_of_the_lowest_empty_state_percent": {"O 2p": 40, "C 2p": 31, "N 2p": 25, "Br 4p": 1, "the rest": 3}}, "ground_state": {"method": "r²SCAN+rVV10", "program": "our DFT code", "energy_above_hull_meV_per_atom": 519, "magnetic_order": "none"}, "notes_on_the_results": {"notes": ["The remaining notes are on the crystal's structure and ground state.", "Its volume ends 7% smaller than in the measured structure from which it began. The calculation leaves out thermal and zero-point expansion."]}, "run_times": {"this_property": ["Our DFT code, r²SCAN+rVV10 single point with density of states (64 atoms, 48 k-points, 252-point k-mesh for the density of states): 3.5 min on 16 vCPUs (Intel Xeon)."]}}